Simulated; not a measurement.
{"formula": "La2MoTe3O12", "space_group": "Pnma", "property": "refractive index and optical absorption", "method": {"name": "r²SCAN by independent particles, moved to HSE06's gap, without excitons, local fields, phonons or spin–orbit coupling", "program": "dft", "known_error": "In our tests on 54 crystals with direct gaps over 1.2 eV, it missed the refractive index measured below the gap by 3% on average, while Abbe numbers were about a quarter too high, and absorption near the edge was often only half the measured."}, "notes": ["If p, d or f levels of Te form a band edge, spin–orbit coupling mixes them, which can brighten a weak or forbidden transition, though not one that parity forbids. r²SCAN misplaces the f levels of La, so the transitions from or to them are unreliable.", "The onsets share the error of HSE06's gap. In our tests on 35 oxides of early transition metals to which it gave over 4 eV, HSE06's gap was always wider than the measured one, mostly an edge of absorption, by 1.0 eV on average.", "The remaining notes are on the crystal's structure and ground state.", "In a wide-gap oxide of Ti, V, Nb, Ta, Mo or W, the gap in r²SCAN is typically 0 to 15% below the measured edge of absorption, by our tests."], "values": {"refractive_index_at_long_wavelengths": 2.0, "electronic_permittivity": 4.0, "refractive_index_at_589_nm": 2.05, "refractive_index_at_589_nm_by_polarisation": {"along a": 2.04, "along b": 2.05, "along c": 2.06}, "birefringence_at_long_wavelengths": 0.011, "birefringence_at_589_nm": 0.011, "abbe_number": 28, "onset_of_direct_absorption_at_1_per_μm_eV": 4.91, "onset_above_band_gap_eV": 0.06, "onset_of_direct_absorption_at_10_per_μm_eV": 5.01, "direct_absorption_at_589_nm_per_μm": 0, "efficiency_of_an_ideal_solar_cell_0.5_μm_thick_by_direct_absorption_percent": 0.0}, "structure": {"cell": {"a": 7.378, "b": 11.71, "c": 13.64}, "sites": [["La", "8d", 0.0944, 0.084, 0.1303], ["Mo", "4c", 0.3566, 0.25, 0.5952], ["Te", "4c", 0.0345, 0.25, 0.3801], ["Te", "8d", 0.1563, 0.5446, 0.3785], ["O", "4c", 0.0126, 0.25, 0.2433], ["O", "4c", 0.1215, 0.25, 0.5834], ["O", "4c", 0.2886, 0.25, 0.0873], ["O", "4c", 0.4503, 0.25, 0.4737], ["O", "8d", 0.0246, 0.5684, 0.6003], ["O", "8d", 0.0719, 0.6274, 0.1609], ["O", "8d", 0.1764, -0.0024, 0.9725], ["O", "8d", 0.2271, 0.5406, 0.7813]], "relaxed_in": "r²SCAN", "starting_structure": "a measured one from the Crystallography Open Database"}, "ground_state": {"method": "r²SCAN", "program": "dft", "energy_above_hull_meV_per_atom": 0, "magnetic_order": "none"}, "notes_on_the_results": {"notes": ["Every transition is moved up by 0.88 eV, which makes the least direct gap 4.86 eV, as in HSE06. That is also its band gap, to within 0.02 eV.", "The transition across r²SCAN's least direct gap, at Γ, is forbidden or nearly so: its Kane energy 2|p|²/m is under 0.01 eV. The first transition at that point whose mean Kane energy is 1 eV or more lies 0.31 eV higher.", "The polarisations' onsets lie close together: their spread, from where one reaches 1 per μm to where all do, is 0.06 eV.", "Up to 12 eV, the mean ε₂, smoothed by 0.1 eV, has peaks of 4.9 at 6.2 eV, 4.9 at 8.5 eV and 5.2 at 9.7 eV."]}, "run_times": {"this_property": ["HSE06 single point with band energies (72 atoms, 4 k-points, bands at 8 k-points): 83 s on 32 vCPUs (AMD EPYC).", "r²SCAN single point with independent-particle optics (72 atoms, 16 k-points, 8-point k-mesh for the optics, 666 bands, k·p interpolation between the k-points): 2.6 min on 16 vCPUs (AMD EPYC).", "r²SCAN single point with independent-particle optics (72 atoms, 16 k-points, 1 k-point for the optics, 247 empty bands): 88 s on 16 vCPUs (AMD EPYC).", "Together these used 1.8 vCPU-hours."]}}